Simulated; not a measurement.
{"formula": "Ag2CoI4", "space_group": "I-42m", "property": "orbital make-up of the electronic states", "method": {"name": "r²SCAN+U+rVV10 (U = 2.3 eV on Co), with Löwdin's projections of the states", "program": "our DFT code", "known_error": "In our tests on eleven compounds of Cr to Ni, VASP's U, which acts on other orbitals than our DFT code's, gave the d states 1 to 9 points more of the valence edge, in one made the lowest empty state another band's, and moved the d states' centre up by up to 0.4 eV and the anion's p down by up to 0.6 in the five where those were compared, while another choice of orbitals often changes a share by 10 to 60% of itself."}, "notes": ["Our DFT code projects the states on free atoms' orbitals, made orthogonal by Löwdin's method, and our own script averages over energy, so counts and shares are approximate.", "A shell's centre is the mean energy of the middle 80% of its filled states, over all its element's atoms, and its marks are the means around their 10% and 90% points. Its count includes its share of the bonds, so a formally empty shell has one too.", "Energies are from the valence-band top, and states are counted down to −12 eV, or −17 for I 5p. A shell may have gaps between its marks, so its centre is a mean and needn't be a level. Weight in a distant band can pull a mark far out, and the centre too.", "The U lowers the filled states of the shell that it acts on and raises the empty ones, so these figures depend on its size.", "The shares of the highest filled and the lowest empty state are means over any states that are degenerate with them. Those within 0.3 eV can differ, since a flatter band nearby can outweigh that state.", "The rest of the states lies in shells that aren't named, such as most elements' outer s, or in no orbital, as between the atoms. Most metals' empty p shells aren't projected on, so their neighbours' counts and shares take in part of that weight.", "These states are calculated without spin–orbit coupling, which would split I 5p.", "The remaining notes are on the crystal's structure and ground state.", "In our tests on five chlorides and bromides, the gap in r²SCAN with a U was up to 1.5 eV too narrow.", "With spin–orbit coupling a gap in r²SCAN+U+rVV10 is usually too narrow, so it needn't be nearer the real one than the gap without.", "r²SCAN+U+rVV10 can choose the wrong magnetic order, or give one to a crystal that really has none."], "caution": "The crystal's structure or ground state is in some doubt; see the notes after the results.", "values": {"filled_shells": {"Ag 4d": {"electrons_per_atom": 9.9, "centre_eV": -2.74, "lower_mark_eV": -3.7, "upper_mark_eV": -1.0}, "Co 3d": {"electrons_per_atom": 7.3, "centre_eV": -4.05, "lower_mark_eV": -5.4, "upper_mark_eV": -1.8}, "I 5p": {"electrons_per_atom": 5.5, "centre_eV": -2.13, "lower_mark_eV": -4.0, "upper_mark_eV": -0.4}}, "shares_within_0.3_eV_of_the_valence_band_top_percent": {"I 5p": 71, "Ag 4d": 23, "Co 3d": 4, "the rest": 2}, "shares_within_0.3_eV_of_the_conduction_band_bottom_percent": {"Co 3d": 82, "I 5p": 11, "Ag 4d": 1, "the rest": 6}, "shares_of_the_highest_filled_state_percent": {"I 5p": 69, "Ag 4d": 23, "Co 3d": 8, "the rest": 1}, "shares_of_the_lowest_empty_state_percent": {"Co 3d": 84, "I 5p": 10, "Ag 4d": 1, "the rest": 6}}, "structure": {"cell": {"a": 6.392, "c": 12.023}, "sites": [["Ag", "4d", 0, 0.5, 0.25], ["Co", "2a", 0, 0, 0], ["I", "8i", 0.2494, 0.2494, 0.1105]], "relaxed_in": "r²SCAN+U+rVV10 (U = 2.3 eV on Co)", "starting_structure": "a calculated one, made by putting other elements into a structure from the Materials Project or the Crystallography Open Database and relaxing it with the learned potential PET-OMat"}, "ground_state": {"method": "r²SCAN+U+rVV10", "program": "our DFT code", "energy_above_hull_meV_per_atom": 10, "magnetic_order": "antiferromagnetic"}, "notes_on_the_results": {"notes": ["The remaining notes are on the crystal's structure and ground state.", "The electrons with a U may settle in several states, and this is the lowest that a search found in this cell."]}, "run_times": {"this_property": ["Our DFT code, r²SCAN+U+rVV10 single point with density of states (14 atoms, 48 k-points, 405-point k-mesh for the density of states, spin-polarised): 1.7 min on 16 vCPUs (Intel Xeon)."]}}